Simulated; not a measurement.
{"formula": "La8FeSn2", "space_group": "C2/m", "property": "orbital make-up of the electronic states", "method": {"name": "r²SCAN, with Löwdin's projections of the states", "program": "our DFT code", "known_error": "In our tests on 61 crystals, our DFT code and VASP agreed within 0.05 eV on a centre and 1 point on a share nine times in ten, but another choice of orbitals often changes a share by 10 to 60% of itself, and typically moves a centre by 0.1 eV, or by 0.3 for an early metal's d and 0.7 for a metal's p."}, "notes": ["Our DFT code projects the states on free atoms' orbitals, made orthogonal by Löwdin's method, and our own script averages over energy, so counts and shares are approximate.", "A shell's centre is the mean energy of the middle 80% of its filled states, over all its element's atoms, and its marks are the means around their 10% and 90% points. Its count includes its share of the bonds, so a formally empty shell has one too.", "Energies are from the Fermi level, and states are counted down to −12 eV, or −17 for La 5d, Sn 5s and Sn 5p. A shell may have gaps between its marks, so its centre is a mean and needn't be a level. Weight in a distant band can pull a mark far out, and the centre too.", "Densities of states are of both spins, and are converged to about 5%, except beside narrow peaks and in dips. Those at the Fermi level are averaged over about 0.1 eV, so beside a steep edge they take in its tail.", "The rest of the states lies in shells that aren't named, such as most elements' outer s, or in no orbital, as between the atoms. Most metals' empty p shells aren't projected on, so their neighbours' counts and shares take in part of that weight.", "The d shell of La is wide enough to take in part of the neighbours' states, so its weight in the filled states and at the Fermi level can be too high.", "The f shell of La is empty in the free atom, so its count is mixed in from other states, and its weight in the filled states and at the Fermi level depends much on the projection.", "These states are calculated without spin–orbit coupling, which would split Sn 5p.", "The remaining notes are on the crystal's structure and ground state.", "r²SCAN puts the magnetic metals Cr, Fe and Co too low in energy beside many of their compounds, so one that has been made can seem unstable, most of all where that element is among its competing phases.", "r²SCAN can give a metal moments that are too large, or that the real one lacks, and can choose the wrong order."], "caution": "The crystal's structure or ground state is in some doubt; see the notes after the results.", "structure": {"cell": {"a": 18.837, "b": 5.654, "c": 6.846, "beta": 109.4}, "sites": [["La", "4i", 0.0843, 0, 0.7825], ["La", "4i", 0.1458, 0, 0.3584], ["La", "4i", 0.2812, 0, 0.8238], ["La", "4i", 0.4986, 0, 0.7811], ["Fe", "2a", 0, 0, 0], ["Sn", "4i", 0.3311, 0, 0.351]], "relaxed_in": "r²SCAN", "starting_structure": "a calculated one from the Alexandria database"}, "values": {"filled_shells": {"La 5d": {"electrons_per_atom": 2.3, "centre_eV": -1.4, "lower_mark_eV": -3.5, "upper_mark_eV": -0.3}, "La 4f": {"electrons_per_atom": 0.2, "centre_eV": -1.04, "lower_mark_eV": -2.4, "upper_mark_eV": -0.2}, "Fe 3d": {"electrons_per_atom": 6.8, "centre_eV": -1.75, "lower_mark_eV": -2.7, "upper_mark_eV": -0.7}, "Sn 5s": {"electrons_per_atom": 1.3, "centre_eV": -7.21, "lower_mark_eV": -7.4, "upper_mark_eV": -6.8}, "Sn 5p": {"electrons_per_atom": 2.8, "centre_eV": -1.99, "lower_mark_eV": -2.7, "upper_mark_eV": -1.0}}, "states_at_the_fermi_level_per_eV_per_atom": 0.84, "mean_states_per_eV_per_atom_in_ranges_from_the_fermi_level": {"−1.5 to 0 eV": 1.01, "−0.3 to 0 eV": 0.94, "0 to 0.3 eV": 0.96, "0 to 1.5 eV": 1.39}, "shares_at_the_fermi_level_percent": {"La 5d": 71, "La 4f": 9, "Fe 3d": 6, "Sn 5p": 4, "the rest": 9}, "states_at_the_fermi_level_per_eV_per_atom_of_its_element": {"La 5d": 0.83, "La 4f": 0.1, "Fe 3d": 0.59, "Sn 5s": 0.021, "Sn 5p": 0.17}}, "ground_state": {"method": "r²SCAN", "program": "our DFT code", "energy_above_hull_meV_per_atom": 74, "magnetic_order": "ferromagnetic", "kind_of_order_is_decided_in_this_method": false}, "notes_on_the_results": {"notes": ["Within 1.5 eV of the Fermi level the density of states, per eV and atom and averaged over about 0.1 eV, is highest (2.70) at the upper end of that range. Within 1.5 eV of the Fermi level it is lowest (0.75) at −1.35 eV.", "The remaining notes are on the crystal's structure and ground state.", "The magnetic order is undecided, since the lowest states are too close to rank with confidence."]}, "run_times": {"this_property": ["Our DFT code, r²SCAN single point with density of states, 2 runs (11 atoms, 1,440-point k-mesh for the density of states, spin-polarised): 4.8 min (294 k-points) and 8.1 min (900 k-points) on 16 vCPUs (AMD EPYC)."]}}